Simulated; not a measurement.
{"formula": "HfS2", "space_group": "P-3m1", "property": "a dopant's or impurity's charge states, levels and formation energy", "of": {"defect": "W on Hf's site"}, "series": ["Guests on Hf's site in HfS2 (P-3m1)", "W on Hf's site in different crystals"], "results": {"r²SCAN+rVV10": {"method": {"name": "r²SCAN+rVV10 supercell at one k-point, searched from several starting structures in PBEsol, corrected for its size, and set against HSE06's band edges, with the energies of the states that are stable or nearly so from a larger supercell of 108 atoms at four k-points", "program": "VASP 6.6.1 for the supercells and the alignment of the band edges, and our DFT code for the host's permittivities, gap in HSE06 and competing phases, with our own scripts for the search, the relaxations and the size correction", "known_error": "As it's run here, against 33 measured levels of 4d and 5d metals on a site (21 in Si or Ge), this method was 0.18 eV off on average, or 14% of the gap (35% at worst), and mostly too high, where guessing mid-gap is 26% off. Any that it didn't find in the gap (5) count as at its edge. That passed our mark. The tests of the method as it's run here weren't blind: the calculation, and our rules for which values count, were refined after results on those cases had been seen, though nothing was fitted to them. Formation energies were checked only for 8 interstitial 3d metals in Si, and were 0.43 eV (16%) from measured ones on average, and mostly too low.", "formation_energies": "They are VASP's, all lowered by 0.15 eV, which is our DFT code's difference from it on single points at a charge of 0, each with its own elements. That is because VASP's PAW files here are lighter."}, "values": {"host_band_gap_in_HSE06_eV": 1.85, "stable_charges": [2, 1, 0, -1], "transition_levels": [{"charges": "+2/+1", "above_valence_band_eV": 0.56, "below_conduction_band_eV": 1.3}, {"charges": "+1/0", "above_valence_band_eV": 0.8, "below_conduction_band_eV": 1.06}, {"charges": "0/-1", "above_valence_band_eV": 1.11, "below_conduction_band_eV": 0.74}], "formation_energy_with_fermi_level_at_valence_band_top_eV": {"+2": 0.5, "+1": 1.05, "0": 1.85, "-1": 2.96, "-2": 5.24}, "formation_energy_with_fermi_level_in_mid_gap_eV": 1.85, "growth_for_these_energies": {"favours_the_defect": "most", "chemical_potentials_from_elements_at_0_K_eV": {"W": 0.0, "Hf": -2.67}, "in_equilibrium_with": ["solid WS₂ from the Materials Project"]}, "unpaired_electrons": {"+2": 0, "+1": 1, "0": 2, "-1": 3}, "capture_of_a_carrier": {"check_of_the_relaxation_energy": {"method": "r²SCAN+rVV10 in VASP, on its own structures, corrected for each cell's size", "in_the_first_supercell_at_one_k_point_eV": 0.41, "in_108_atoms_with_four_k_points_eV": 0.34, "note": "If the defect's level is nearly degenerate, those four can hide a real Jahn–Teller distortion, and that cell's value may itself be too low."}, "charge_before": 1, "captures": "electron", "zero_phonon_line_eV": 1.06, "relaxation_energy_eV": 0.41, "mean_phonon_energy_meV": 29, "huang_rhys_factor": 14.1, "classical_barrier_to_nonradiative_capture_eV": 0.26, "emission_peak_if_radiative_eV": 0.65, "emission_width_at_300_K_eV": 0.36}}, "bader_charges": {"method": "Bader's partition of r²SCAN+rVV10's density in our DFT code, on VASP's structures and spins, in units of e. They are usually much smaller than formal charges.", "by_the_cell's_charge": {"+2": {"guest": 1.99, "atom_that_it_replaces": 2.25, "nearest_neighbours": [{"element": "S", "count": 6, "mean_charge": -0.91, "in_the_perfect_crystal": -1.12}]}, "+1": {"guest": 1.88, "atom_that_it_replaces": 2.25, "nearest_neighbours": [{"element": "S", "count": 6, "mean_charge": -0.97, "in_the_perfect_crystal": -1.12}]}, "0": {"guest": 1.73, "atom_that_it_replaces": 2.25, "nearest_neighbours": [{"element": "S", "count": 6, "mean_charge": -1.03, "in_the_perfect_crystal": -1.12}]}, "−1": {"guest": 1.54, "atom_that_it_replaces": 2.25, "nearest_neighbours": [{"element": "S", "count": 6, "mean_charge": -1.08, "in_the_perfect_crystal": -1.12}]}}}, "second_code": {"method": "Our DFT code repeated the stable states in r²SCAN+rVV10 as single points on VASP's structures and spins, with its own PAW files and its own energies of the elements. It then searched each for a lower electronic state, with the spin free and the atoms held. The structures, the band edges, any change in a larger supercell and any hydrogen-like estimate are taken from the first calculation, so those aren't checked.", "levels_above_valence_band": {"(+2/+1)": {"VASP_eV": 0.56, "dft_eV": 0.55, "difference_as_percent_of_the_gap": -0.3}, "(+1/0)": {"VASP_eV": 0.8, "dft_eV": 0.81, "difference_as_percent_of_the_gap": 0.4}, "(0/−1)": {"VASP_eV": 1.11, "dft_eV": 1.11, "difference_as_percent_of_the_gap": 0.3}}, "formation_energy_from_the_elements_in_mid_gap": {"VASP_eV": 4.67, "dft_eV": 4.52, "difference_as_percent": -3.3}, "search_by_charge": {"+2": "It found no state more than 0.05 eV lower.", "+1": "It found no state more than 0.05 eV lower.", "0": "It found no state more than 0.05 eV lower.", "−1": "It found no state more than 0.05 eV lower."}}, "g0w0": {"method": "Our DFT code ran G₀W₀ from r²SCAN, without spin–orbit coupling, on the host's own cell, with a k-mesh of 5×5×3, and on the defect's closed shells, with the supercell's 54 sites and one k-point. A closed shell's quasiparticle gives the level with the atoms held, and our own code corrects that for the cell's size, taking its charge as a point. VASP's energy of the relaxation that follows is added where an electron leaves, and subtracted where one arrives. A level that takes several electrons at once is the mean of its steps. These levels weren't converged in the cell's size or checked against measurements, and a d or f level can depend strongly on the functional from which G₀W₀ starts.", "host's_gap_eV": 2.16, "levels": {"(+2/+1)": {"r²SCAN+rVV10's_level_as_percent_of_HSE06's_gap": 30, "G₀W₀'s_level_above_its_valence_band_eV": 0.64, "as_percent_of_its_gap": 30, "steps": [{"from_charge": 2, "to_charge": 1, "G₀W₀'s_level_with_the_atoms_held_eV": 0.79, "r²SCAN+rVV10's_relaxation_energy_eV": 0.35, "change_in_a_larger_supercell_eV": 0.21}]}}}}, "HSE06": {"method": {"name": "HSE06 supercell at one k-point, with the atoms relaxed from where r²SCAN+rVV10 left them after a search in PBEsol, and corrected for its size, with r²SCAN+rVV10's changes of energy in a larger supercell of 108 atoms at four k-points", "program": "Our DFT code, after the semilocal runs in VASP 6.6.1, with our own scripts for the search, the relaxations and the size correction", "known_error": "As it's run here, against 33 measured levels of 4d and 5d metals on a site (21 in Si or Ge), this method was 0.12 eV off on average, or 10% of the gap (32% at worst), and mostly too high, where guessing mid-gap is 26% off. Any that it didn't find in the gap (6) count as at its edge. That passed our mark. The tests of the method as it's run here weren't blind: the calculation, and our rules for which values count, were refined after results on those cases had been seen, though nothing was fitted to them."}, "values": {"host_band_gap_eV": 1.86, "stable_charges": [2, 1, 0, -1], "transition_levels": [{"charges": "+2/+1", "above_valence_band_eV": 0.38, "below_conduction_band_eV": 1.49}, {"charges": "+1/0", "above_valence_band_eV": 0.72, "below_conduction_band_eV": 1.14}, {"charges": "0/-1", "above_valence_band_eV": 1.12, "below_conduction_band_eV": 0.74}], "capture_of_a_carrier": {"check_of_the_relaxation_energy": {"method": "r²SCAN+rVV10 in VASP, on its own structures, corrected for each cell's size", "in_the_first_supercell_at_one_k_point_eV": 0.35, "in_108_atoms_with_four_k_points_eV": 0.29, "note": "If the defect's level is nearly degenerate, those four can hide a real Jahn–Teller distortion, and that cell's value may itself be too low."}, "charge_before": -1, "captures": "hole", "zero_phonon_line_eV": 1.12, "relaxation_energy_eV": 0.38, "mean_phonon_energy_meV": 34, "huang_rhys_factor": 11.4, "classical_barrier_to_nonradiative_capture_eV": 0.36, "emission_peak_if_radiative_eV": 0.74, "emission_width_at_300_K_eV": 0.35}}}, "DD-RSH-CAM": {"method": {"name": "DD-RSH-CAM supercell at one k-point, with the atoms relaxed from where r²SCAN+rVV10 left them after a search in PBEsol, and corrected for its size, with r²SCAN+rVV10's changes of energy in a larger supercell of 108 atoms at four k-points", "program": "Our DFT code, after the semilocal runs in VASP 6.6.1, with our own scripts for the search, the relaxations and the size correction", "known_error": "As it's run here, against 31 measured levels of 4d and 5d metals on a site (21 in Si or Ge), this method was 0.17 eV off on average, or 13% of the gap (32% at worst), and mostly too high, where guessing mid-gap is 25% off. Any that it didn't find in the gap (6) count as at its edge. That passed our mark. It gave no value for 2 more. The tests of the method as it's run here weren't blind: the calculation, and our rules for which values count, were refined after results on those cases had been seen, though nothing was fitted to them."}, "values": {"host_band_gap_eV": 2.07, "stable_charges": [2, 1, 0, -1], "transition_levels": [{"charges": "+2/+1", "above_valence_band_eV": 0.45, "below_conduction_band_eV": 1.61}, {"charges": "+1/0", "above_valence_band_eV": 0.78, "below_conduction_band_eV": 1.29}, {"charges": "0/-1", "above_valence_band_eV": 1.17, "below_conduction_band_eV": 0.89}], "capture_of_a_carrier": {"check_of_the_relaxation_energy": {"method": "r²SCAN+rVV10 in VASP, on its own structures, corrected for each cell's size", "in_the_first_supercell_at_one_k_point_eV": 0.35, "in_108_atoms_with_four_k_points_eV": 0.29, "note": "If the defect's level is nearly degenerate, those four can hide a real Jahn–Teller distortion, and that cell's value may itself be too low."}, "charge_before": -1, "captures": "hole", "zero_phonon_line_eV": 1.17, "relaxation_energy_eV": 0.39, "mean_phonon_energy_meV": 34, "huang_rhys_factor": 11.4, "classical_barrier_to_nonradiative_capture_eV": 0.4, "emission_peak_if_radiative_eV": 0.78, "emission_width_at_300_K_eV": 0.36}}}}, "agreement": "The functionals r²SCAN+rVV10, HSE06 and DD-RSH-CAM agree that this defect can turn positive (a donor level) or negative (an acceptor level), and that it is stable at a charge of +2, +1, 0 and −1. A level counts here however deep it is, and needn't dope the crystal. Of the levels that can be compared, (+2/+1) differs most: r²SCAN+rVV10, HSE06 and DD-RSH-CAM put it 30%, 20% and 22% of the way up their gaps, and differ by 10% of the gap. These results aren't independent: the hybrids start from r²SCAN+rVV10's structures and spins, or from each other's, and try no other charge, and r²SCAN+rVV10 takes HSE06's band edges.", "formation_energy_from_the_elements_in_mid_gap": {"about": "The guest comes from its element at 0 K, and any atom that it replaces returns to its own, so no compound limits their chemical potentials. The Fermi level is in the middle of HSE06's gap, and each method has its own lowest charge there. The elements have r²SCAN's structures and magnetic orders in each method, but for weak moments and moves worth under 0.05 eV, and any change that r²SCAN found in a larger supercell is added in each. Unless it's noted otherwise, the r²SCAN and rev-vdW-DF2 values are VASP's, shifted by our DFT code's difference from it on single points in r²SCAN. The HSE06 value comes from the same code and supercells as its levels, with no dispersion forces. The rev-vdW-DF2 value comes from single points in VASP on r²SCAN's structures and spins, at each charge within 0.5 eV of the lowest in r²SCAN. HSE06's and rev-vdW-DF2's formation energies haven't been checked against measurements. The charge in mid-gap is 0 in r²SCAN+rVV10, 0 in HSE06, +1 in rev-vdW-DF2. HSE06's value rests on elemental Hf and W, and a hybrid is poorly suited to a metal with partly filled d bands.", "r²SCAN+rVV10": {"program": "VASP, shifted towards our DFT code", "charge": 0, "energy_eV": 4.52}, "HSE06": {"program": "our DFT code", "charge": 0, "energy_eV": 4.42, "by_charge_with_fermi_level_at_valence_band_top_eV": {"+2": 3.32, "+1": 3.7, "0": 4.42, "−1": 5.54}}, "rev-vdW-DF2": {"program": "VASP, shifted towards our DFT code", "charge": 1, "energy_eV": 4.2}, "agreement": {"on_the_sign": "they agree", "spread_eV": 0.32, "spread_as_percent_of_the_mean_size": 7}}, "explaining_quantities": {"about": "These are for the first supercell, and the charges that came out stable, except those whose energy is only an estimate. Each functional relaxes from the last one's structure, and stops once it's predicted to gain under 8 meV more (16 in r²SCAN, after its first step), so distances may be a few hundredths of an Å off its own minimum, or still the last one's. One k-point can split bonds that should be equal, by as much as 6% for a soft centre in a narrow gap, and so a splitting of that size doesn't show a real distortion. A guest's move off its site may be false too. Orbitals are Kohn–Sham ones at the supercell's one k-point, which misses the band edges, and count from that functional's own valence-band top with no correction for the cell's charge, so they aren't transition levels. The nearest atoms needn't all be bonded.", "host_band_edges_on_r²SCAN+rVV10's_structure_with_the_mean_potentials_aligned": {"r²SCAN+rVV10": {"valence_band_top_eV": 0.0, "conduction_band_bottom_eV": 1.35}, "HSE06": {"valence_band_top_eV": -0.3, "conduction_band_bottom_eV": 1.55}}, "host_static_permittivity_in_r²SCAN_principal_values": [5.4, 35.5, 35.5], "r²SCAN+rVV10": {"moments_and_shares": "within VASP's atomic spheres", "nearest_atoms_of_the_replaced_atom_Å": {"S": [2.54, 2.54, 2.54, 2.54, 2.54, 2.54]}, "by_charge": {"+2": {"no_atom_moved_in_this_functional": true, "nearest_atoms_Å": {"S": [2.31, 2.32, 2.34, 2.48, 2.52, 2.54]}, "guest_off_its_site_Å": 0.28, "largest_move_of_a_host_atom_Å": 0.21, "the_cell's_moment_μB": 0, "highest_filled_orbital": {"eV": -0.28, "percent_on_the_guest": 1}, "lowest_empty_orbital": {"eV": 0.19, "percent_on_the_guest": 61}}, "+1": {"nearest_atoms_Å": {"S": [2.31, 2.43, 2.44, 2.48, 2.48, 2.53]}, "guest_off_its_site_Å": 0.14, "largest_move_of_a_host_atom_Å": 0.14, "the_cell's_moment_μB": 1, "moment_on_the_guest_μB": 0.79, "highest_filled_orbital": {"eV": 0.03, "percent_on_the_guest": 58}, "lowest_empty_orbital": {"eV": 0.51, "percent_on_the_guest": 61}}, "0": {"nearest_atoms_Å": {"S": [2.46, 2.46, 2.46, 2.46, 2.51, 2.51]}, "guest_off_its_site_Å": 0.01, "largest_move_of_a_host_atom_Å": 0.09, "the_cell's_moment_μB": 2, "moment_on_the_guest_μB": 1.45, "highest_filled_orbital": {"eV": 0.43, "percent_on_the_guest": 61}, "lowest_empty_orbital": {"eV": 0.98, "percent_on_the_guest": 66}}, "-1": {"nearest_atoms_Å": {"S": [2.51, 2.51, 2.51, 2.51, 2.51, 2.51]}, "guest_off_its_site_Å": 0.0, "largest_move_of_a_host_atom_Å": 0.06, "the_cell's_moment_μB": 3, "moment_on_the_guest_μB": 2.06, "highest_filled_orbital": {"eV": 1.0, "percent_on_the_guest": 65}, "lowest_empty_orbital": {"eV": 1.48, "percent_on_the_guest": 0}}}}, "HSE06": {"moments_and_shares": "Hirshfeld's and Voronoi's, in our DFT code", "nearest_atoms_of_the_replaced_atom_Å": {"S": [2.54, 2.54, 2.54, 2.54, 2.54, 2.54]}, "by_charge": {"+2": {"nearest_atoms_Å": {"S": [2.29, 2.3, 2.33, 2.46, 2.51, 2.53]}, "guest_off_its_site_Å": 0.29, "largest_move_of_a_host_atom_Å": 0.22, "the_cell's_moment_μB": 0, "highest_filled_orbital": {"eV": -0.27, "percent_on_the_guest": 0}, "lowest_empty_orbital": {"eV": 0.69, "percent_on_the_guest": 44}}, "+1": {"nearest_atoms_Å": {"S": [2.29, 2.42, 2.44, 2.46, 2.46, 2.52]}, "guest_off_its_site_Å": 0.14, "largest_move_of_a_host_atom_Å": 0.16, "the_cell's_moment_μB": 1, "moment_on_the_guest_μB": 0.72, "highest_filled_orbital": {"eV": -0.14, "percent_on_the_guest": 39}, "lowest_empty_orbital": {"eV": 1.08, "percent_on_the_guest": 43}}, "0": {"nearest_atoms_Å": {"S": [2.45, 2.45, 2.45, 2.45, 2.5, 2.5]}, "guest_off_its_site_Å": 0.0, "largest_move_of_a_host_atom_Å": 0.1, "the_cell's_moment_μB": 2, "moment_on_the_guest_μB": 1.37, "highest_filled_orbital": {"eV": 0.33, "percent_on_the_guest": 45}, "lowest_empty_orbital": {"eV": 1.65, "percent_on_the_guest": 49}}, "-1": {"nearest_atoms_Å": {"S": [2.5, 2.5, 2.5, 2.51, 2.5, 2.51]}, "guest_off_its_site_Å": 0.0, "largest_move_of_a_host_atom_Å": 0.07, "the_cell's_moment_μB": 3, "moment_on_the_guest_μB": 1.98, "highest_filled_orbital": {"eV": 0.98, "percent_on_the_guest": 49}, "lowest_empty_orbital": {"eV": 2.0, "percent_on_the_guest": 0}}}}, "DD-RSH-CAM": {"moments_and_shares": "Hirshfeld's and Voronoi's, in our DFT code", "nearest_atoms_of_the_replaced_atom_Å": {"S": [2.54, 2.54, 2.54, 2.54, 2.54, 2.54]}, "by_charge": {"+2": {"nearest_atoms_Å": {"S": [2.29, 2.29, 2.33, 2.46, 2.51, 2.52]}, "guest_off_its_site_Å": 0.29, "largest_move_of_a_host_atom_Å": 0.22, "the_cell's_moment_μB": 0, "highest_filled_orbital": {"eV": -0.28, "percent_on_the_guest": 0}, "lowest_empty_orbital": {"eV": 0.93, "percent_on_the_guest": 43}}, "+1": {"nearest_atoms_Å": {"S": [2.29, 2.42, 2.44, 2.46, 2.46, 2.52]}, "guest_off_its_site_Å": 0.14, "largest_move_of_a_host_atom_Å": 0.16, "the_cell's_moment_μB": 1, "moment_on_the_guest_μB": 0.75, "highest_filled_orbital": {"eV": -0.23, "percent_on_the_guest": 31}, "lowest_empty_orbital": {"eV": 1.3, "percent_on_the_guest": 42}}, "0": {"nearest_atoms_Å": {"S": [2.45, 2.45, 2.45, 2.45, 2.5, 2.5]}, "guest_off_its_site_Å": 0.0, "largest_move_of_a_host_atom_Å": 0.1, "the_cell's_moment_μB": 2, "moment_on_the_guest_μB": 1.42, "highest_filled_orbital": {"eV": 0.22, "percent_on_the_guest": 42}, "lowest_empty_orbital": {"eV": 1.86, "percent_on_the_guest": 48}}, "-1": {"nearest_atoms_Å": {"S": [2.5, 2.5, 2.51, 2.51, 2.51, 2.51]}, "guest_off_its_site_Å": 0.0, "largest_move_of_a_host_atom_Å": 0.07, "the_cell's_moment_μB": 3, "moment_on_the_guest_μB": 2.04, "highest_filled_orbital": {"eV": 0.85, "percent_on_the_guest": 48}, "lowest_empty_orbital": {"eV": 2.21, "percent_on_the_guest": 0}}}}}, "structure": {"host": {"relaxed_in": "r²SCAN+rVV10", "relaxed_by": "our DFT code", "cell": {"a": 3.63, "c": 5.88}, "sites": [["Hf", "1a", 0, 0, 0], ["S", "2d", "1/3", "2/3", 0.2446]], "starting_structure": "a calculated one from the Materials Project"}, "defect_in_r²SCAN+rVV10": {"supercell_vectors_Å": [[10.891, 0.0, 0.0], [5.446, 9.432, 0.0], [0.0, 0.0, 11.76]], "the_16_nearest_atoms_from_the_guest_by_charge_Å": {"+2": [["S", -0.02, 1.97, 1.22], ["S", 1.7, -1.02, 1.21], ["S", -1.74, -1.02, 1.19], ["S", 1.65, 0.94, -1.59], ["S", -1.69, 0.95, -1.6], ["S", -0.01, -1.96, -1.61], ["Hf", 1.83, 3.14, -0.29], ["Hf", -1.86, 3.12, -0.31], ["Hf", 3.65, 0.0, -0.28], ["Hf", 1.78, -3.19, -0.31], ["Hf", -3.66, 0.0, -0.29], ["Hf", -1.82, -3.18, -0.3], ["S", 3.59, 2.06, 1.19], ["S", -3.62, 2.06, 1.18], ["S", -0.02, -4.18, 1.17], ["S", -0.01, 4.14, -1.67]], "+1": [["S", -0.03, 1.88, 1.34], ["S", 1.69, 0.89, -1.5], ["S", 1.72, -1.1, 1.35], ["S", -1.75, 0.91, -1.5], ["S", -1.78, -1.1, 1.33], ["S", -0.03, -2.06, -1.46], ["Hf", 3.6, -0.1, -0.09], ["Hf", 1.82, 3.1, -0.16], ["Hf", -1.9, 3.07, -0.17], ["Hf", -3.64, -0.09, -0.1], ["Hf", 1.77, -3.22, -0.08], ["Hf", -1.83, -3.2, -0.07], ["S", 3.58, 2.01, 1.33], ["S", -3.63, 2.0, 1.33], ["S", -0.03, 4.09, -1.53], ["S", 3.58, -2.18, -1.51]], "0": [["S", -0.01, 2.01, 1.41], ["S", 1.74, -1.01, 1.41], ["S", -1.74, 1.01, -1.41], ["S", 0.0, -2.02, -1.41], ["S", -1.77, -1.02, 1.45], ["S", 1.77, 1.02, -1.45], ["Hf", 1.8, 3.11, -0.04], ["Hf", -3.6, -0.01, 0.03], ["Hf", 3.6, 0.0, -0.04], ["Hf", -1.8, -3.11, 0.03], ["Hf", -1.81, 3.14, -0.01], ["Hf", 1.81, -3.14, 0.0], ["S", 3.61, 2.08, 1.42], ["S", -3.61, -2.09, -1.42], ["S", -3.62, 2.1, 1.43], ["S", -0.01, 4.19, -1.44]], "-1": [["S", -1.78, -1.03, 1.44], ["S", 1.78, 1.02, -1.44], ["S", 0.0, 2.05, 1.44], ["S", 1.78, -1.03, 1.44], ["S", -1.78, 1.03, -1.44], ["S", 0.0, -2.05, -1.44], ["Hf", 1.78, 3.1, 0.0], ["Hf", 3.57, -0.01, 0.0], ["Hf", -3.57, 0.01, 0.0], ["Hf", -1.78, -3.1, 0.0], ["Hf", 1.79, -3.09, 0.0], ["Hf", -1.79, 3.1, 0.0], ["S", 3.62, 2.09, 1.43], ["S", -3.63, -2.09, -1.43], ["S", -3.63, 2.09, 1.43], ["S", 3.63, -2.09, -1.43]]}}}, "notes": {"on all the methods": ["Charges from +2 to −2 were calculated, in a supercell of 54 atoms whose images lie 10.9 Å apart. There, at one mean-value k-point, away from Γ, VASP relaxed 41 defect structures with PBEsol, and then, with r²SCAN+rVV10, the best at each charge that the defect held. A relaxation stops, often at its first step in the second functional, once it is predicted to gain under 4 meV more in the first or 8 meV in the second (16 after its first step), and that gain is counted. One that runs out of steps may have up to 50 meV left. The size correction (after Kumagai and Oba) uses a static permittivity of 5 to 36 by axis. Of the structures in PBEsol, 20 began from random distortions, at charges of +2, +1, 0, −1 and −2. Where PBEsol left other forms near the best there, the lowest few were relaxed in r²SCAN+rVV10 too. That stage found no clearly lower state that is counted. Since the first supercell's size can decide between close structures, one more of them, at a charge of +2, was relaxed in r²SCAN+rVV10 in a larger one too. No clearly lower state came of that.", "Only the nearest neighbours are listed, so longer bonds may be left out.", "Every value leaves out spin–orbit coupling, which in r²SCAN+rVV10 hardly changes the host's gap. It is strong in the 5d shell of W, so any level or spin that involves that shell is less sure.", "The host was relaxed with its symmetry kept. On a coarser k-mesh that both codes took, VASP's gap with the supercell's PAW files differs from our DFT code's in HSE06 by −0.019 eV (−1.0%), and in DD-RSH-CAM by −0.070 eV (−3.4%). The conduction-band bottom is set by our DFT code's gap, so depths below it from VASP's cells would change by as much against VASP's own.", "DD-RSH-CAM's share of exact exchange comes from the electronic permittivity in r²SCAN, and wasn't made self-consistent. Fitted to the screening in the random-phase approximation on r²SCAN's bands, its inverse range is 1.31 Å⁻¹.", "The search can still miss a lower structure. In 91 settled defects of a random sample, twelve further random starting structures at each charge that they held lowered the least energy at some Fermi level by over 0.1 eV in 11, in r²SCAN's first supercell. The median of those falls was 0.4 eV (17% of the gap), and the largest 1.9 eV. Counting unstable charges too, 27 of 424 states fell by over 0.1 eV. This record's values include no such further random structures.", "To scale any error here, 0.1 eV is 5.4% of this crystal's gap in HSE06. The tests and other runs of ours that the methods' notes cite mostly used earlier builds of the programs."], "on r²SCAN+rVV10": ["Aligned by the mean electrostatic potential, HSE06's valence-band top lies 0.30 eV below r²SCAN+rVV10's, and its conduction-band bottom 0.20 eV above r²SCAN+rVV10's, whose gap is 1.35 eV with the supercell's settings. Unless it is said below, a deep level stays put while those edges move, so its depth changes by that edge's shift.", "With r²SCAN+rVV10, VASP also relaxed the states that are stable or nearly so in a larger supercell, of 108 atoms whose images lie 13.9 Å apart, and corrected them likewise. That changed their energies by −0.20 eV at +2, +0.01 eV at +1, +0.09 eV at 0 and −0.10 eV at −1. In that cell they and the perfect crystal were last relaxed with four k-points in place of one, which by itself changed their energies by up to 0.03 eV. The results include those changes, while the structures and the relaxation that follows a capture are the first cell's. Any other charge takes the change of the nearest one that was repeated. Counting from the valence-band top, the first cell alone gave (+2/+1) at 0.35 eV; (+1/0) at 0.71 eV; (0/−1) at 1.30 eV. A still larger cell might move (+2/+1) and (0/−1) by up to as much again, either way.", "At a charge of +2, it has 6 S at 2.31 to 2.54 Å, where Hf had 6 S at 2.54 Å, and lies 0.3 Å off the site. At a charge of +1, with one unpaired electron and 79% of the atoms' spin on one W, it has 6 S at 2.31 to 2.53 Å, where Hf had 6 S at 2.54 Å. At a charge of 0, with two unpaired electrons and 83% of the atoms' spin on one W, it has 6 S at 2.46 to 2.51 Å, where Hf had 6 S at 2.54 Å. At a charge of −1, with three unpaired electrons and 82% of the atoms' spin on one W, it has 6 S at 2.51 Å, where Hf had 6 S at 2.54 Å.", "At a charge of +1 the defect can capture an electron from the conduction-band bottom, which frees 1.06 eV. The atoms then move, by 2.8 amu^½ Å in mass-weighted distance, and give 0.41 eV to phonons, so the emission peaks at 0.65 eV. Of that relaxation, 0.21 eV is the correction for the cell's size, mostly for the ions' polarisation beyond it. The motion and its forces are only those within the cell. By the forces that set off that motion, the phonons' mean energy is 29 meV, and so the Huang–Rhys factor is 14. That makes the band 0.26 eV wide at half its height in the cold, and 0.36 eV at 300 K. The two states' parabolas cross 0.26 eV up, which is the classical barrier to capture without light. Any error in HSE06's gap passes into these energies. Stiff modes rule the phonons' mean energy, so the Huang–Rhys factor is a lower bound. This isn't the light of a transition within W's own d or f shells, which wasn't calculated. In our tests of an earlier version of this method in GaN, emission peaks were 0.15 to 0.9 eV too low, or 4 to 26% of its gap.", "Where W has a partly filled d or f shell, its levels are less sure, since r²SCAN misplaces such a shell.", "The chemical potentials rest on energies at 0 K in r²SCAN+rVV10, by our DFT code, of the elements, the host and any competing phases, each relaxed within its symmetry and searched for lower magnetic states in small cells. Those phases were picked from lists of known and predicted crystals by earlier calculations and learned potentials' estimates, so one may have been missed. Unmeasured cells that seem to be only the host with a little of the guest weren't counted.", "The formation energy depends only on the difference between the two chemical potentials, and other pairs may give the same."], "on HSE06": ["Our DFT code then relaxed the perfect cell and five of the defect's structures in HSE06, on the same lattice but without dispersion forces. The perfect cell's atoms moved by up to 0.01 Å, which gained 0.01 eV, and the defect's structures were given the same moves beforehand. The valence-band top and the gap of 1.86 eV are HSE06's by our DFT code for the crystal's own cell, whose atoms were relaxed likewise, but on a k-mesh and with its symmetry kept. That widened the gap by 0.01 eV.", "At each structure's end our DFT code searched for a lower electronic state, with the net spin free. The atoms were held in that search, so it can miss a state that is lower only once they have moved. At a charge of −2 it found a state 0.58 eV lower, with a net moment of 2.0 μB, which isn't counted, since a carrier is in a band or a wide orbital there, which gains too much by exchange with itself in so small a cell.", "With r²SCAN+rVV10, VASP also relaxed the states that are stable or nearly so in a larger supercell, of 108 atoms whose images lie 13.9 Å apart, and corrected them likewise. That changed their energies by −0.20 eV at +2, +0.01 eV at +1, +0.09 eV at 0 and −0.10 eV at −1. In that cell they and the perfect crystal were last relaxed with four k-points in place of one, which by itself changed their energies by up to 0.03 eV. HSE06 wasn't run in that cell, and its energies at those charges are given the same changes. A still larger cell might move a level by up to as much again, either way. Any other charge takes the change of the nearest one that was repeated.", "As the Fermi level rises through the gap, the defect's charge goes from +2 to +1, then 0, then −1. (+2/+1) lies 0.38 eV above the valence-band top and 1.49 eV below the conduction-band bottom. (+1/0) lies 0.72 eV above the valence-band top and 1.14 eV below the conduction-band bottom. (0/−1) lies 1.12 eV above the valence-band top and 0.74 eV below the conduction-band bottom.", "Counting from the valence-band top, the study from r²SCAN+rVV10's energies, in HSE06's gap of 1.85 eV on r²SCAN's structure, has (+2/+1) at 0.56 eV; (+1/0) at 0.80 eV; (0/−1) at 1.11 eV.", "At a charge of +2, it has 6 S at 2.29 to 2.53 Å, where Hf had 6 S at 2.55 Å, and lies 0.3 Å off the site. At a charge of +1, with one unpaired electron and 67% of the atoms' spin on one W, it has 6 S at 2.29 to 2.52 Å, where Hf had 6 S at 2.55 Å. At a charge of 0, with two unpaired electrons and 68% of the atoms' spin on one W, it has 6 S at 2.45 to 2.50 Å, where Hf had 6 S at 2.55 Å. At a charge of −1, with three unpaired electrons and 66% of the atoms' spin on one W, it has 6 S at 2.50 Å, where Hf had 6 S at 2.55 Å.", "The defect's own relaxation in HSE06 gained 0.02 eV at +2, 0.03 eV at +1, 0.02 eV at 0, 0.02 eV at −1 and 0.05 eV at −2.", "At a charge of −1 the defect can capture a hole from the valence-band top, which frees 1.12 eV. The atoms then move, by 1.9 amu^½ Å in mass-weighted distance, and give 0.38 eV to phonons, so the emission peaks at 0.74 eV. Of that relaxation, 0.22 eV is the correction for the cell's size, mostly for the ions' polarisation beyond it. The motion and its forces are only those within the cell. By the forces that set off that motion, the phonons' mean energy is 34 meV, and so the Huang–Rhys factor is 11. That makes the band 0.27 eV wide at half its height in the cold, and 0.35 eV at 300 K. The two states' parabolas cross 0.36 eV up, which is the classical barrier to capture without light. Any error in HSE06's gap passes into these energies. Stiff modes rule the phonons' mean energy, so the Huang–Rhys factor is a lower bound. This isn't the light of a transition within W's own d or f shells, which wasn't calculated. This hybrid's light, as it's calculated here, wasn't checked against measurement.", "Where W has a partly filled d or f shell, its levels are less sure, since its starting structures and spins come from semilocal functionals, and a hybrid too can misplace such a shell."], "on DD-RSH-CAM": ["Our DFT code then relaxed the perfect cell and five of the defect's structures in DD-RSH-CAM, on the same lattice but without dispersion forces. The perfect cell's atoms moved by up to 0.01 Å, which gained 0.02 eV, and the defect's structures were given the same moves beforehand. The valence-band top and the gap of 2.07 eV are DD-RSH-CAM's by our DFT code for the crystal's own cell, whose atoms were relaxed likewise, but on a k-mesh and with its symmetry kept. That hardly changed the gap. DD-RSH-CAM's share of exact exchange falls from 100% at short range to 13% at long range, which is the inverse of the crystal's electronic permittivity, and is half way between at 0.4 Å. Where a band edge is made of d levels whose shell isn't full, DD-RSH-CAM's gap can be far too wide: by 1 to 3 eV in the monoxides from MnO to NiO (Liu et al., 2020, J. Phys.: Condens. Matter 32, 015502). In our tests it is 0.7 eV too wide in TiO₂, whose shell is empty, and in LiCoO₂, whose cobalt has no moment, it is 6.5 eV where HSE06 gives 4.2.", "At each structure's end our DFT code searched for a lower electronic state, with the net spin free. The atoms were held in that search, so it can miss a state that is lower only once they have moved. At a charge of −2 it found a state 0.70 eV lower, with a net moment of 2.0 μB, which isn't counted, since a carrier is in a band or a wide orbital there, which gains too much by exchange with itself in so small a cell.", "With r²SCAN+rVV10, VASP also relaxed the states that are stable or nearly so in a larger supercell, of 108 atoms whose images lie 13.9 Å apart, and corrected them likewise. That changed their energies by −0.20 eV at +2, +0.01 eV at +1, +0.09 eV at 0 and −0.10 eV at −1. In that cell they and the perfect crystal were last relaxed with four k-points in place of one, which by itself changed their energies by up to 0.03 eV. DD-RSH-CAM wasn't run in that cell, and its energies at those charges are given the same changes. A still larger cell might move a level by up to as much again, either way. Any other charge takes the change of the nearest one that was repeated.", "As the Fermi level rises through the gap, the defect's charge goes from +2 to +1, then 0, then −1. (+2/+1) lies 0.45 eV above the valence-band top and 1.61 eV below the conduction-band bottom. (+1/0) lies 0.78 eV above the valence-band top and 1.29 eV below the conduction-band bottom. (0/−1) lies 1.17 eV above the valence-band top and 0.89 eV below the conduction-band bottom.", "Counting from the valence-band top, the study from r²SCAN+rVV10's energies, in HSE06's gap of 1.9 eV, has (+2/+1) at 0.56 eV; (+1/0) at 0.80 eV; (0/−1) at 1.11 eV. That puts (+2/+1) 1.30 eV, (+1/0) 1.06 eV and (0/−1) 0.74 eV below HSE06's conduction-band bottom.", "At a charge of +2, it has 6 S at 2.29 to 2.52 Å, where Hf had 6 S at 2.55 Å, and lies 0.3 Å off the site. At a charge of +1, with one unpaired electron and 68% of the atoms' spin on one W, it has 6 S at 2.29 to 2.52 Å, where Hf had 6 S at 2.55 Å. At a charge of 0, with two unpaired electrons and 70% of the atoms' spin on one W, it has 6 S at 2.45 to 2.50 Å, where Hf had 6 S at 2.55 Å. At a charge of −1, with three unpaired electrons and 68% of the atoms' spin on one W, it has 6 S at 2.51 Å, where Hf had 6 S at 2.55 Å.", "The defect's own relaxation in DD-RSH-CAM gained 0.02 eV at +2, 0.02 eV at +1, 0.01 eV at 0, 0.01 eV at −1 and 0.04 eV at −2.", "At a charge of −1 the defect can capture a hole from the valence-band top, which frees 1.17 eV. The atoms then move, by 1.8 amu^½ Å in mass-weighted distance, and give 0.39 eV to phonons, so the emission peaks at 0.78 eV. Of that relaxation, 0.22 eV is the correction for the cell's size, mostly for the ions' polarisation beyond it. The motion and its forces are only those within the cell. By the forces that set off that motion, the phonons' mean energy is 34 meV, and so the Huang–Rhys factor is 11. That makes the band 0.27 eV wide at half its height in the cold, and 0.36 eV at 300 K. The two states' parabolas cross 0.40 eV up, which is the classical barrier to capture without light. Any error in DD-RSH-CAM's gap passes into these energies. Stiff modes rule the phonons' mean energy, so the Huang–Rhys factor is a lower bound. This isn't the light of a transition within W's own d or f shells, which wasn't calculated. This hybrid's light, as it's calculated here, wasn't checked against measurement.", "Where W has a partly filled d or f shell, its levels are less sure, since its starting structures and spins come from semilocal functionals, and a hybrid too can misplace such a shell."]}, "run_times": ["HSE06 single point, with a search for lower states, in our DFT code, 2 runs (54 atoms): 465 to 813 s each on 8 vCPUs (AMD EPYC, Intel Xeon).", "HSE06 relaxation, with a search for lower states, in our DFT code, 6 runs (54 atoms): 226 to 1,760 s each on 8 vCPUs (AMD EPYC, Intel Xeon).", "HSE06 band edges of the host in our DFT code, 2 runs (3 atoms): 10 to 19 s each on 16 vCPUs (AMD EPYC, Intel Xeon).", "HSE06 relaxation of the host's own cell in our DFT code (3 atoms): 13 s on 8 vCPUs (Intel Xeon).", "DD-RSH-CAM single point, with a search for lower states, in our DFT code, 2 runs (54 atoms): 1,431 to 3,470 s each on 8 vCPUs (Intel Xeon).", "DD-RSH-CAM relaxation, with a search for lower states, in our DFT code, 6 runs (54 atoms): 456 to 2,736 s each on 8 vCPUs (AMD EPYC, Intel Xeon).", "DD-RSH-CAM band edges of the host in our DFT code, 2 runs (3 atoms): 7 to 24 s each on 16 vCPUs (AMD EPYC, Intel Xeon).", "DD-RSH-CAM relaxation of the host's own cell in our DFT code (3 atoms): 11 s on 8 vCPUs (AMD EPYC).", "HSE06 single point of a reference in our DFT code, 2 runs (1 to 2 atoms): 14 to 46 s each on 8 vCPUs (AMD EPYC, Intel Xeon).", "r²SCAN+rVV10 single point, with a search for lower states, in our DFT code, 5 runs (54 atoms): 91 to 281 s each on 8 vCPUs (AMD EPYC, Intel Xeon).", "r²SCAN+rVV10 single point of a reference in our DFT code, 2 runs (1 to 2 atoms): 5 to 22 s each on 8 vCPUs (Intel Xeon).", "G₀W₀ of the host in our DFT code (3 atoms): 8 s on 16 vCPUs (AMD EPYC).", "G₀W₀ of a doped supercell in our DFT code (54 atoms): 77 s on 16 vCPUs (AMD EPYC)."]}